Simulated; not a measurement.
{"material": "amorphous SiO₂/largely crystalline HfO₂ with an oxide layer of 75% Ti and 25% Ga", "family": "dipole layers between amorphous silica and largely crystalline hafnia", "design": {"dopant": "Ga", "codopant": "Ti", "share": 75}, "added_cations_1e14_per_cm2": {"Ga": 1.81, "Ti": 5.44}, "method": "Learned potentials made this structure. NEP89 quenched the two films, and PET-MAD relaxed them, and then, with every mass set to 25 u, melted the middle of the stack at 5000 K, held it at 3200 K for 4.5 ps, cooled it to 1400 K in 9 ps and then to 100 K, and relaxed it. r²SCAN at 500 eV (PAW, Γ point, dipole correction) then relaxed it for up to 12 steps, towards 0.12 eV/Å. Atoms tagged 0 stayed where the potentials put them, and those tagged 2 moved as one body. The undoped stacks' and crystalline oxides' values were calculated beforehand in the DFT code, with the same PAW files. A threshold shift is the vacuum step of a blank, which is the same stack with a layer of HfO₂, less this stack's.", "check_against_measurements": "This method missed its check: for six elements, differences between mean shifts were 0.32 V off, where 0.25 was allowed and predicting no change gives 0.44. That supports a large change's direction, and not its size. The other quantities are unchecked. No measured shift was compared for Ga. Measured with Ti alone, in other stacks: about +0.25 V for 1 nm of its oxide (Maeng et al., Applied Physics Letters 96, 082905, 2010).", "limits": "There is no silicon channel, gate metal or fixed charge, and the layer was put at the interface by hand. The potentials have no explicit long-range electrostatics. PET-MAD's energies favour large dipoles more than r²SCAN's do, so it probably exaggerates differences between layers. The slab's free faces can set its gap. The melt's height is fixed by an assumed volume for each oxide, which the added thickness mostly repeats.", "note": "This is one small glass. Its step scatters from glass to glass by 0.6 to 1.2 V, depending on the layer, so only the mean of many is a prediction. A state's shares are as the DFT code divides it among the atoms, and another division would give other shares.", "zero_of_the_shifts": "The blank only adds HfO₂ to HfO₂, which should shift nothing, yet its vacuum step lies 0.26 ± 0.05 V from that of the stack with no layer, for an unknown cause. So the zero of these shifts is unsure by about that much, and those from the blank were mostly more negative than the measured ones.", "threshold_shift_of_all_cells_V": {"mean": 0.003, "standard_error": 0.065, "cells": 126, "mean_from_the_stack_with_no_layer": 0.259}, "r2SCAN": {"vacuum_step_hafnia_less_silica_eV": -2.363, "slab_gap_eV": 2.888, "highest_filled_state_shares": {"Si": 0.02, "O": 0.96, "Hf": 0.01, "Ti": 0.01, "Ga": 0.01}, "lowest_empty_state_shares": {"Si": 0.01, "O": 0.19, "Hf": 0.04, "Ti": 0.76, "Ga": 0.0}, "threshold_shift_V": 0.758, "largest_force_left_eV_per_angstrom": 0.082, "dopants": {"Ga": {"effective_coordination_number": 3.48, "oxygen_bond_angstrom": 1.799, "share_of_its_oxygens_on_Si": 0.57, "share_of_its_oxygens_on_Hf": 0.29}, "Ti": {"effective_coordination_number": 4.57, "oxygen_bond_angstrom": 1.874, "share_of_its_oxygens_on_Si": 0.44, "share_of_its_oxygens_on_Hf": 0.56}}, "Si_O_Si_bridges": 39, "oxygens_on_one_Si": 18, "O_O_bonds": 0}, "structure_from_the_learned_potentials": {"cell_angstrom": [10.5, 10.5, 29.0], "elements": "Si Si O O Si O O Si O Si Si Si O O O O Si Si O O O O Si O O O O O Si O Si O O O O O Si O Si O Si O O O O O O O O O Si O Si Si Si Si O Si O O O O O Si Si O O O O O O Si O Hf O Hf O O O O O O O O O Hf O Hf Hf O O O O O O Hf Hf O Hf Hf O O O O O O Hf Hf O Hf Hf Hf O O Hf O Hf O O Hf O Hf O O Hf Hf O Hf O O O O O O Hf O O O O Hf O Hf O O O O O Ti O O Ti Ga O O Ga O O Ti Ti O Ti O O O O Ti O", "tags": "01100001000110100010110101011010010101101011100000010111000111101101010122212111112121121221121211112112222111212221222222221211222111221122111111111111111111111111111", "positions_angstrom": [[4.136, 7.156, 6.389], [4.741, 8.791, 14.775], [2.163, 4.114, 19.766], [8.192, 3.64, 8.707], [0.783, 10.255, 6.041], [3.46, 0.611, 9.073], [5.888, 6.121, 8.607], [0.741, 6.56, 13.016], [10.328, 5.417, 7.985], [1.398, 2.364, 6.534], [1.23, 7.497, 5.96], [7.676, 8.825, 15.972], [4.105, 7.819, 15.949], [1.045, 3.868, 6.11], [2.68, 2.65, 10.272], [9.166, 0.664, 8.906], [3.33, 0.616, 7.465], [4.938, 7.411, 9.004], [4.283, 9.801, 17.802], [4.761, 0.127, 6.926], [9.444, 1.419, 15.64], [3.49, 4.983, 10.809], [5.347, 4.935, 7.585], [2.987, 0.215, 11.662], [4.253, 4.158, 8.494], [3.686, 10.018, 15.127], [7.31, 9.97, 7.142], [1.515, 6.487, 9.778], [9.132, 7.604, 11.097], [4.71, 5.647, 6.269], [8.454, 3.235, 10.258], [0.608, 2.029, 7.915], [0.932, 1.259, 5.405], [1.013, 0.629, 10.108], [3.703, 7.352, 7.947], [10.084, 6.51, 11.874], [5.804, 9.42, 7.21], [5.169, 2.874, 10.849], [6.02, 2.278, 14.764], [8.168, 1.87, 6.76], [10.458, 1.536, 9.317], [9.794, 10.191, 6.637], [9.8, 2.414, 18.101], [5.78, 0.226, 11.33], [2.184, 6.69, 12.269], [0.265, 6.257, 5.516], [1.03, 7.616, 7.589], [5.348, 8.243, 6.142], [2.071, 10.156, 7.059], [5.714, 8.797, 8.714], [7.937, 3.423, 7.133], [10.008, 2.755, 10.27], [8.584, 0.428, 7.384], [2.559, 1.023, 10.35], [3.957, 3.642, 10.063], [2.781, 6.421, 10.788], [6.418, 3.913, 6.957], [10.377, 4.962, 6.423], [2.784, 7.264, 5.532], [4.076, 7.451, 10.426], [8.156, 4.448, 11.238], [7.578, 7.213, 11.265], [7.569, 1.988, 10.788], [0.256, 6.779, 8.754], [6.179, 1.769, 11.57], [9.377, 9.035, 11.837], [2.973, 2.084, 6.836], [9.582, 7.558, 9.524], [0.846, 8.879, 5.189], [4.653, 3.095, 14.747], [8.918, 4.305, 6.178], [0.662, 4.362, 15.328], [3.577, 0.465, 23.747], [10.197, 7.463, 22.283], [6.063, 2.214, 21.983], [8.552, 5.682, 19.58], [6.06, 5.713, 21.99], [6.045, 1.071, 15.86], [7.28, 2.313, 17.895], [7.542, 7.399, 19.534], [2.225, 6.534, 18.608], [2.219, 0.525, 20.002], [0.812, 9.211, 21.991], [5.665, 5.666, 15.553], [0.809, 5.714, 21.996], [0.515, 7.507, 18.185], [1.44, 0.172, 16.515], [2.284, 2.214, 23.375], [5.97, 0.575, 17.818], [8.825, 3.962, 23.752], [8.786, 2.219, 21.787], [4.71, 2.267, 18.171], [9.92, 0.553, 20.11], [3.539, 2.22, 21.791], [7.372, 0.411, 19.559], [10.196, 3.963, 22.28], [3.309, 2.254, 19.655], [3.095, 5.423, 14.693], [7.579, 5.564, 15.721], [8.494, 2.159, 19.702], [6.062, 9.212, 21.988], [9.917, 9.282, 18.138], [7.373, 3.913, 19.98], [3.537, 9.211, 21.794], [3.575, 3.963, 23.749], [8.783, 5.712, 21.795], [2.283, 5.712, 23.38], [3.577, 9.402, 19.717], [7.526, 5.024, 17.767], [8.465, 9.138, 19.553], [2.282, 9.212, 23.378], [0.78, 0.43, 18.577], [8.825, 0.466, 23.742], [8.824, 7.463, 23.753], [7.532, 9.212, 23.376], [1.724, 2.275, 18.291], [10.2, 0.464, 22.274], [6.384, 3.962, 23.801], [3.534, 5.712, 21.793], [7.534, 2.214, 23.372], [3.574, 7.462, 23.748], [4.95, 0.464, 22.277], [6.386, 0.465, 23.801], [1.134, 3.962, 23.807], [3.572, 5.717, 19.722], [7.532, 5.712, 23.378], [4.467, 5.264, 17.942], [5.966, 3.902, 18.462], [1.137, 0.464, 23.801], [1.134, 7.465, 23.811], [6.384, 7.464, 23.804], [8.084, 5.848, 13.834], [4.745, 0.499, 20.117], [10.142, 5.633, 18.283], [4.946, 3.963, 22.276], [8.786, 9.209, 21.793], [4.428, 7.54, 20.118], [8.78, 9.432, 14.937], [0.812, 2.215, 21.988], [4.946, 7.461, 22.277], [1.684, 7.706, 16.432], [3.181, 6.084, 16.47], [10.063, 7.509, 20.095], [4.718, 3.954, 20.156], [1.916, 9.117, 18.541], [1.485, 4.728, 16.71], [4.573, 8.479, 13.206], [0.718, 3.932, 18.619], [9.998, 3.89, 20.115], [8.188, 7.345, 16.361], [8.648, 2.728, 16.497], [4.714, 4.827, 14.158], [5.606, 5.243, 12.643], [7.233, 3.298, 15.358], [4.45, 9.759, 11.985], [0.531, 0.267, 13.636], [1.163, 2.891, 14.859], [0.683, 1.189, 15.13], [7.284, 5.673, 12.26], [0.511, 7.931, 13.859], [2.807, 9.265, 16.575], [7.36, 9.592, 17.395], [6.304, 8.853, 15.103], [9.585, 4.235, 15.897], [0.56, 5.339, 14.057], [9.936, 9.31, 13.541], [6.379, 1.94, 13.196]]}, "structure_after_r2SCAN": {"cell_angstrom": [10.5, 10.5, 29.0], "elements": "Si Si O O Si O O Si O Si Si Si O O O O Si Si O O O O Si O O O O O Si O Si O O O O O Si O Si O Si O O O O O O O O O Si O Si Si Si Si O Si O O O O O Si Si O O O O O O Si O Hf O Hf O O O O O O O O O Hf O Hf Hf O O O O O O Hf Hf O Hf Hf O O O O O O Hf Hf O Hf Hf Hf O O Hf O Hf O O Hf O Hf O O Hf Hf O Hf O O O O O O Hf O O O O Hf O Hf O O O O O Ti O O Ti Ga O O Ga O O Ti Ti O Ti O O O O Ti O", "tags": "01100001000110100010110101011010010101101011100000010111000111101101010122212111112121121221121211112112222111212221222222221211222111221122111111111111111111111111111", "positions_angstrom": [[4.136, 7.156, 6.389], [4.955, 9.318, 14.686], [2.328, 4.934, 19.562], [8.192, 3.64, 8.707], [0.783, 10.255, 6.041], [3.46, 0.611, 9.073], [5.888, 6.121, 8.607], [0.822, 7.248, 12.905], [10.328, 5.417, 7.985], [1.398, 2.364, 6.534], [1.23, 7.497, 5.96], [7.89, 9.588, 15.786], [4.338, 8.526, 15.988], [1.045, 3.868, 6.11], [2.711, 2.671, 10.291], [9.166, 0.664, 8.906], [3.33, 0.616, 7.465], [4.938, 7.411, 9.004], [4.418, 10.64, 17.594], [4.761, 0.127, 6.926], [9.606, 2.092, 15.491], [3.419, 5.044, 10.839], [5.347, 4.935, 7.585], [2.99, 0.224, 11.635], [4.253, 4.158, 8.494], [3.896, 10.589, 14.84], [7.31, 9.97, 7.142], [1.486, 6.478, 9.788], [9.148, 8.017, 10.951], [4.71, 5.647, 6.269], [8.549, 3.386, 10.258], [0.608, 2.029, 7.915], [0.932, 1.259, 5.405], [1.009, 0.653, 10.114], [3.703, 7.352, 7.947], [10.129, 7.051, 11.838], [5.804, 9.42, 7.21], [5.208, 3.06, 10.827], [6.111, 2.916, 14.68], [8.168, 1.87, 6.76], [10.45, 1.552, 9.31], [9.794, 10.191, 6.637], [9.983, 3.2, 17.906], [5.843, 0.482, 11.457], [2.248, 7.055, 12.178], [0.265, 6.257, 5.516], [1.03, 7.616, 7.589], [5.348, 8.243, 6.142], [2.071, 10.156, 7.059], [5.714, 8.797, 8.714], [7.937, 3.423, 7.133], [10.066, 2.808, 10.25], [8.584, 0.428, 7.384], [2.557, 1.053, 10.333], [3.933, 3.723, 10.069], [2.779, 6.514, 10.755], [6.418, 3.913, 6.957], [10.377, 4.962, 6.423], [2.784, 7.264, 5.532], [4.094, 7.488, 10.406], [8.359, 4.712, 11.128], [7.612, 7.552, 11.105], [7.65, 2.204, 10.885], [0.256, 6.779, 8.754], [6.225, 2.035, 11.601], [9.335, 9.514, 11.582], [2.973, 2.084, 6.836], [9.619, 7.71, 9.417], [0.846, 8.879, 5.189], [4.765, 3.761, 14.68], [8.918, 4.305, 6.178], [0.747, 5.087, 15.226], [3.749, 1.321, 23.53], [10.369, 8.318, 22.067], [6.235, 3.069, 21.767], [8.697, 6.498, 19.366], [6.233, 6.568, 21.774], [6.173, 1.754, 15.802], [7.448, 3.1, 17.74], [7.73, 8.232, 19.336], [2.357, 7.339, 18.402], [2.397, 1.35, 19.769], [0.984, 10.067, 21.774], [5.861, 6.392, 15.328], [0.982, 6.569, 21.78], [0.656, 8.333, 17.945], [1.643, 0.971, 16.241], [2.456, 3.07, 23.159], [6.137, 1.334, 17.737], [8.998, 4.818, 23.535], [8.959, 3.074, 21.571], [4.891, 3.075, 17.993], [10.123, 1.382, 19.894], [3.712, 3.076, 21.575], [7.572, 1.218, 19.402], [10.369, 4.819, 22.064], [3.474, 3.086, 19.438], [3.252, 6.115, 14.57], [7.765, 6.314, 15.53], [8.679, 2.985, 19.504], [6.234, 10.068, 21.771], [10.1, 10.125, 17.884], [7.536, 4.735, 19.792], [3.71, 10.067, 21.578], [3.747, 4.818, 23.533], [8.956, 6.568, 21.578], [2.455, 6.567, 23.163], [3.722, 10.225, 19.493], [7.652, 5.854, 17.588], [8.673, 9.962, 19.333], [2.455, 10.067, 23.162], [0.96, 1.253, 18.338], [8.998, 1.321, 23.525], [8.996, 8.318, 23.537], [7.704, 10.067, 23.159], [1.907, 3.091, 18.079], [10.372, 1.319, 22.058], [6.557, 4.817, 23.584], [3.706, 6.568, 21.577], [7.706, 3.07, 23.155], [3.746, 8.318, 23.532], [5.122, 1.319, 22.06], [6.559, 1.32, 23.585], [1.306, 4.817, 23.591], [3.727, 6.555, 19.507], [7.704, 6.567, 23.162], [4.602, 6.047, 17.744], [6.124, 4.709, 18.268], [1.309, 1.32, 23.585], [1.306, 8.321, 23.594], [6.556, 8.319, 23.587], [8.205, 6.329, 13.628], [4.93, 1.31, 19.89], [10.292, 6.465, 18.095], [5.118, 4.818, 22.059], [8.958, 10.065, 21.576], [4.578, 8.374, 19.904], [8.958, 10.166, 14.684], [0.984, 3.07, 21.771], [5.119, 8.316, 22.061], [1.842, 8.501, 16.197], [3.29, 6.831, 16.311], [10.255, 8.398, 19.874], [4.886, 4.8, 19.954], [2.069, 9.915, 18.323], [1.592, 5.438, 16.592], [4.751, 8.698, 13.217], [0.878, 4.731, 18.419], [10.154, 4.718, 19.91], [8.428, 8.102, 16.129], [8.763, 3.405, 16.305], [4.859, 5.472, 14.026], [5.735, 5.611, 12.45], [7.352, 3.957, 15.192], [4.529, 9.918, 11.944], [0.538, 1.072, 13.314], [1.236, 3.659, 14.643], [0.8, 1.92, 14.844], [7.423, 5.986, 12.07], [0.698, 8.755, 13.509], [2.979, 10.044, 16.345], [7.564, 10.354, 17.218], [6.503, 9.564, 14.949], [9.676, 4.938, 15.773], [0.622, 6.233, 14.135], [10.009, 10.049, 13.194], [6.428, 2.383, 13.183]]}, "run_times": ["melt and quench of 2 cells with the learned potential PET-MAD, 64 runs (167 atoms): 2,525 to 5,817 s each on 4 vCPUs (AMD EPYC, Intel Xeon).", "r²SCAN relaxation, 128 runs (167 atoms): 104 to 1,191 s each on 16 vCPUs (AMD EPYC, Intel Xeon).", "HSE06 single point, 4 runs (167 atoms): 773 to 1,158 s each on 16 vCPUs (Intel Xeon)."]}